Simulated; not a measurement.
{"formula": "C16H12N2O8Zn", "space_group": "Fdd2", "property": "band gap under pressure", "method": {"name": "r²SCAN+rVV10, from cells of slightly less and more volume with the shape and atoms relaxed, at 0 K", "program": "dft", "known_error": "In our tests of r²SCAN on nine mostly stiff crystals without moments, the gap's dE/d ln V was on average 1.0 eV from the measured one and its dE/dP 7 meV per GPa, though a soft crystal's error per GPa can be many times that."}, "notes": ["The remaining notes are on the crystal's structure and ground state.", "The gap in r²SCAN+rVV10 is typically 20 to 30% too narrow, by our tests."], "caution": "Some of these results are doubtful; see the notes after them.", "values": {"gap_slope_with_pressure_meV_per_GPa": 11.8, "gap_slope_with_log_volume_eV": -0.23, "least_direct_gap_slope_with_log_volume_eV": -0.3, "hydrostatic_bulk_modulus_GPa": 19.7}, "structure": {"cell": {"a": 12.28, "b": 34.5, "c": 7.14}, "sites": [["N", "16b", 0.0591, 0.1738, 0.0018], ["H", "16b", -0.0035, 0.2685, 0.4813], ["H", "16b", 0.0047, 0.2111, 0.211], ["H", "16b", 0.0391, 0.1515, 0.2687], ["H", "16b", 0.0765, 0.069, 0.8217], ["H", "16b", 0.0879, 0.125, 0.6005], ["H", "16b", 0.1289, 0.2256, 0.1019], ["Zn", "8a", 0, 0, 0.3109], ["C", "16b", 0.0481, 0.2134, 0.0792], ["C", "16b", 0.0536, 0.074, 0.2046], ["C", "16b", 0.0513, 0.144, 0.1229], ["C", "16b", 0.0585, 0.106, 0.0623], ["C", "16b", 0.0715, 0.0986, 0.8718], ["C", "16b", 0.0736, 0.1672, 0.8162], ["C", "16b", 0.079, 0.1295, 0.7496], ["C", "16b", 0.0895, 0.1999, 0.6778], ["O", "16b", 0.0464, 0.0399, 0.1346], ["O", "16b", 0.0531, 0.1949, 0.5188], ["O", "16b", 0.0581, 0.0822, 0.373], ["O", "16b", 0.1048, 0.4784, 0.9877]], "relaxed_in": "r²SCAN+rVV10", "starting_structure": "a measured one from the Crystallography Open Database"}, "ground_state": {"method": "r²SCAN+rVV10", "program": "dft", "energy_above_hull_meV_per_atom": 218, "band_gap_eV": 3.0, "magnetic_order": "none"}, "notes_on_the_results": {"notes": ["With 2% less and more volume (steps of 0.02 in ln V), and the shape and atoms relaxed, the pressure changes by +0.42 and −0.36 GPa, which is a bulk modulus of 19.7 GPa. Each 1% of volume changes a by 0.74%, b by 0.01% and c by 0.25%.", "The r²SCAN+rVV10 gap changes by +5 meV when squeezed and by −4 meV when stretched, so dE/d ln V is −0.23 eV and dE/dP is 11.8 meV per GPa.", "The least direct gap changes by +6 meV when squeezed and by −6 meV when stretched, so its dE/d ln V is −0.30 eV and its dE/dP is 15.4 meV per GPa.", "A slope of under 1 eV in the volume is within the method's error, so even its sign is unsure."]}, "run_times": {"this_property": ["r²SCAN+rVV10 relaxation in a fixed cell, 6 runs (78 atoms, 64 k-points): from 44 s to 5.9 min (both of those: 6 steps) on 16 vCPUs, summing to 20 min.", "r²SCAN+rVV10 single point with band energies, 3 runs (78 atoms, 15 k-points): from 16 s (bands at 24 k-points) to 51 s (bands at 31 k-points) on 16 vCPUs, summing to 1.9 min.", "Together these used 5.8 vCPU-hours."]}}